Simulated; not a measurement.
{"material": "amorphous Ta₀.₉Lu₀.₁O₂.₄ on GaN", "family": "amorphous insulators on GaN and silicon carbide", "design": {"channel": "GaN", "host": "Ta", "guest": "Lu", "share": 0.1, "nitrogen": 0}, "what": "one periodic stack of amorphous Ta₀.₉Lu₀.₁O₂.₄ and GaN(0001), with two interfaces", "formula": "Ga120Lu3Ta27H18N120O81", "method": "Quenched from the melt with the learned potential PET-MAD, and partly relaxed in r²SCAN with the channel's inner planes held. The barriers use this stack's line-up, HSE06 edges for the channel, and dielectric-dependent PBE0 edges for the vibrating glass. The channel is two mirrored halves, whose backs are capped with hydrogen and face each other across a gap.", "check_against_measurements": {"summary": "Barriers for holes were compared with 18 photoemission values from three groups, mostly of simple oxides on GaN. A change of insulator within one group's values was 0.63 eV off, against 1.03 eV for predicting no change, but among the metal oxides alone it was hardly better than predicting no change. Barriers for electrons failed the same check (1.6 eV off, no better than no change), and oxynitrides, the interface's own dipole and the other properties are unchecked.", "properties": {"barrier for holes": {"bar": "missed, with an error in a change of 0.63 eV, where 0.5 was allowed and predicting no change gives 1.03", "least_change_taken_as_resolved": "0.65 eV"}}, "failed": {"barrier for electrons": "an error in a change of 1.63 eV, against a bar of 0.50 and 1.60 for predicting no change"}}, "known_limit": "Against 12 measured cases on GaN and SiC, ten of this method's conduction edges were within about 0.8 eV, as often high as low. MgO's was about 3 eV too low, and that of an oxide of Al and Ti 1.5 eV too high. So a change in the barrier for electrons between insulators was no better than predicting none.", "caveats": ["By our own rule, a cell is partly crystallised if its cations' strongest Bragg peak is over half a perfect crystal's. Glassy ones have 0.15 to 0.4 of it, and some lie between.", "The hybrid's gaps of these glasses can miss those of real films by about 2 eV either way. Silica's is 9.9 eV against a measured 8.9 (Afanas'ev and Stesmans, 2000), and MgO's barriers on GaN are 2.3 eV for holes and 0.1 for electrons, against a measured 1.2 and 2.8 (Supardan and colleagues, 2019)."], "against_photoemission": "This very pair wasn't compared. In the check's Ta₂O₅ on GaN, the insulator's conduction edge over the channel's valence edge is 0.78 eV above one group's measured value, and the barrier for holes is 0.44 eV above one group's measured value. This design may miss by another amount.", "quench_ps": 13.8, "partly_crystallised": false, "strongest_bragg_peak_of_the_cations": 0.374, "barriers_ev": {"electrons": 1.418, "holes": 1.078}, "r2scan_gap_at_one_k_point_ev": 2.34, "largest_force_left_ev_angstrom": 0.081, "structure_from_learned_potential": {"lattice_angstrom": [[9.567, 5.524, 0.0], [-9.567, 5.524, 0.0], [0.0, 0.0, 46.294]], "sites_fractional": [["Ga", 0.995, 0.4954, 0.6067], ["Ga", 0.1619, 0.8298, 0.6071], ["Ga", 0.9965, 0.9955, 0.6051], ["Ga", 0.1605, 0.3226, 0.6082], ["Ga", 0.3286, 0.6634, 0.6066], ["Ga", 0.3314, 0.164, 0.6066], ["Ga", 0.4968, 0.4985, 0.5993], ["Ga", 0.6587, 0.8313, 0.6068], ["Ga", 0.4946, 0.9956, 0.6033], ["Ga", 0.666, 0.3348, 0.6043], ["Ga", 0.8312, 0.6649, 0.6059], ["Ga", 0.8271, 0.1629, 0.6072], ["N", 0.1616, 0.6622, 0.593], ["N", 0.327, 0.9972, 0.5922], ["N", 0.1663, 0.1629, 0.5919], ["N", 0.3263, 0.4937, 0.5933], ["N", 0.4935, 0.8279, 0.5905], ["N", 0.4966, 0.3313, 0.5913], ["N", 0.6644, 0.6664, 0.5925], ["N", 0.8277, 0.9967, 0.5928], ["N", 0.6625, 0.1659, 0.5921], ["N", 0.832, 0.4995, 0.5913], ["N", 0.9962, 0.8287, 0.5919], ["N", 0.9972, 0.3289, 0.5936], ["Ga", 0.1658, 0.6663, 0.5506], ["Ga", 0.3317, 0.9994, 0.55], ["Ga", 0.167, 0.1665, 0.5502], ["Ga", 0.3303, 0.4991, 0.5498], ["Ga", 0.4993, 0.8322, 0.5495], ["Ga", 0.4993, 0.3314, 0.549], ["Ga", 0.6684, 0.6686, 0.5495], ["Ga", 0.8326, 0.9999, 0.5505], ["Ga", 0.6668, 0.1665, 0.5498], ["Ga", 0.834, 0.5005, 0.5497], ["Ga", 0.0002, 0.8329, 0.55], ["Ga", 0.9996, 0.3327, 0.5509], ["N", 0.0, 0.5, 0.5361], ["N", 0.1667, 0.8333, 0.5361], ["N", 0.0, 0.0, 0.5361], ["N", 0.1667, 0.3333, 0.5361], ["N", 0.3333, 0.6667, 0.5361], ["N", 0.3333, 0.1667, 0.5361], ["N", 0.5, 0.5, 0.5361], ["N", 0.6667, 0.8333, 0.5361], ["N", 0.5, 0.0, 0.5361], ["N", 0.6667, 0.3333, 0.5361], ["N", 0.8333, 0.6667, 0.5361], ["N", 0.8333, 0.1667, 0.5361], ["Ga", 0.0, 0.5, 0.4939], ["Ga", 0.1667, 0.8333, 0.4939], ["Ga", 0.0, 0.0, 0.4939], ["Ga", 0.1667, 0.3333, 0.4939], ["Ga", 0.3333, 0.6667, 0.4939], ["Ga", 0.3333, 0.1667, 0.4939], ["Ga", 0.5, 0.5, 0.4939], ["Ga", 0.6667, 0.8333, 0.4939], ["Ga", 0.5, 0.0, 0.4939], ["Ga", 0.6667, 0.3333, 0.4939], ["Ga", 0.8333, 0.6667, 0.4939], ["Ga", 0.8333, 0.1667, 0.4939], ["N", 0.1667, 0.6667, 0.48], ["N", 0.3333, 1.0, 0.48], ["N", 0.1667, 0.1667, 0.48], ["N", 0.3333, 0.5, 0.48], ["N", 0.5, 0.8333, 0.48], ["N", 0.5, 0.3333, 0.48], ["N", 0.6667, 0.6667, 0.48], ["N", 0.8333, 1.0, 0.48], ["N", 0.6667, 0.1667, 0.48], ["N", 0.8333, 0.5, 0.48], ["N", 0.0, 0.8333, 0.48], ["N", 1.0, 0.3333, 0.48], ["Ga", 0.1667, 0.6667, 0.4378], ["Ga", 0.3333, 1.0, 0.4378], ["Ga", 0.1667, 0.1667, 0.4378], ["Ga", 0.3333, 0.5, 0.4378], ["Ga", 0.5, 0.8333, 0.4378], ["Ga", 0.5, 0.3333, 0.4378], ["Ga", 0.6667, 0.6667, 0.4378], ["Ga", 0.8333, 1.0, 0.4378], ["Ga", 0.6667, 0.1667, 0.4378], ["Ga", 0.8333, 0.5, 0.4378], ["Ga", 0.0, 0.8333, 0.4378], ["Ga", 1.0, 0.3333, 0.4378], ["N", 0.0, 0.5, 0.4239], ["N", 0.1667, 0.8333, 0.4239], ["N", 0.0, 0.0, 0.4239], ["N", 0.1667, 0.3333, 0.4239], ["N", 0.3333, 0.6667, 0.4239], ["N", 0.3333, 0.1667, 0.4239], ["N", 0.5, 0.5, 0.4239], ["N", 0.6667, 0.8333, 0.4239], ["N", 0.5, 0.0, 0.4239], ["N", 0.6667, 0.3333, 0.4239], ["N", 0.8333, 0.6667, 0.4239], ["N", 0.8333, 0.1667, 0.4239], ["Ga", 0.0, 0.5, 0.3817], ["Ga", 0.1667, 0.8333, 0.3817], ["Ga", 0.0, 0.0, 0.3817], ["Ga", 0.1667, 0.3333, 0.3817], ["Ga", 0.3333, 0.6667, 0.3817], ["Ga", 0.3333, 0.1667, 0.3817], ["Ga", 0.5, 0.5, 0.3817], ["Ga", 0.6667, 0.8333, 0.3817], ["Ga", 0.5, 0.0, 0.3817], ["Ga", 0.6667, 0.3333, 0.3817], ["Ga", 0.8333, 0.6667, 0.3817], ["Ga", 0.8333, 0.1667, 0.3817], ["N", 0.1667, 0.6667, 0.3678], ["N", 0.3333, 1.0, 0.3678], ["N", 0.1667, 0.1667, 0.3678], ["N", 0.3333, 0.5, 0.3678], ["N", 0.5, 0.8333, 0.3678], ["N", 0.5, 0.3333, 0.3678], ["N", 0.6667, 0.6667, 0.3678], ["N", 0.8333, 1.0, 0.3678], ["N", 0.6667, 0.1667, 0.3678], ["N", 0.8333, 0.5, 0.3678], ["N", 0.0, 0.8333, 0.3678], ["N", 1.0, 0.3333, 0.3678], ["H", 0.3333, 1.0, 0.3458], ["H", 0.1667, 0.1667, 0.3458], ["H", 0.3333, 0.5, 0.3458], ["H", 0.5, 0.8333, 0.3458], ["H", 0.6667, 0.6667, 0.3458], ["H", 0.6667, 0.1667, 0.3458], ["H", 0.8333, 0.5, 0.3458], ["H", 0.0, 0.8333, 0.3458], ["H", 1.0, 0.3333, 0.3458], ["Ga", 0.9988, 0.5035, 0.9998], ["Ga", 0.1664, 0.8364, 0.0019], ["Ga", 0.999, 0.9998, 0.0004], ["Ga", 0.1746, 0.3405, 0.9963], ["Ga", 0.33, 0.6685, 0.9993], ["Ga", 0.3327, 0.1672, 0.9999], ["Ga", 0.5012, 0.5029, 0.0018], ["Ga", 0.6648, 0.8346, 0.0029], ["Ga", 0.4983, 0.0014, 0.9995], ["Ga", 0.6659, 0.3338, 0.0014], ["Ga", 0.8325, 0.669, 0.0014], ["Ga", 0.8349, 0.1623, 0.9988], ["N", 0.1654, 0.668, 0.0146], ["N", 0.3335, 0.0019, 0.0147], ["N", 0.166, 0.1708, 0.0125], ["N", 0.3348, 0.5048, 0.0136], ["N", 0.4954, 0.8342, 0.0137], ["N", 0.4993, 0.3342, 0.0142], ["N", 0.6659, 0.6679, 0.0153], ["N", 0.8342, 0.0009, 0.0154], ["N", 0.6691, 0.1676, 0.013], ["N", 0.832, 0.5004, 0.0144], ["N", 0.9991, 0.834, 0.0144], ["N", 0.0028, 0.3349, 0.0109], ["Ga", 0.1668, 0.6668, 0.0562], ["Ga", 0.3338, 0.0005, 0.0563], ["Ga", 0.1667, 0.1679, 0.0552], ["Ga", 0.3329, 0.5005, 0.0558], ["Ga", 0.4985, 0.8333, 0.056], ["Ga", 0.4998, 0.3331, 0.0563], ["Ga", 0.6666, 0.6667, 0.0569], ["Ga", 0.834, 0.0007, 0.0566], ["Ga", 0.6673, 0.1664, 0.0556], ["Ga", 0.8336, 0.5001, 0.0563], ["Ga", 1.0, 0.8336, 0.0564], ["Ga", 0.0009, 0.3334, 0.0547], ["N", 0.0, 0.5, 0.0699], ["N", 0.1667, 0.8333, 0.0699], ["N", 0.0, 0.0, 0.0699], ["N", 0.1667, 0.3333, 0.0699], ["N", 0.3333, 0.6667, 0.0699], ["N", 0.3333, 0.1667, 0.0699], ["N", 0.5, 0.5, 0.0699], ["N", 0.6667, 0.8333, 0.0699], ["N", 0.5, 0.0, 0.0699], ["N", 0.6667, 0.3333, 0.0699], ["N", 0.8333, 0.6667, 0.0699], ["N", 0.8333, 0.1667, 0.0699], ["Ga", 0.0, 0.5, 0.1122], ["Ga", 0.1667, 0.8333, 0.1122], ["Ga", 0.0, 0.0, 0.1122], ["Ga", 0.1667, 0.3333, 0.1122], ["Ga", 0.3333, 0.6667, 0.1122], ["Ga", 0.3333, 0.1667, 0.1122], ["Ga", 0.5, 0.5, 0.1122], ["Ga", 0.6667, 0.8333, 0.1122], ["Ga", 0.5, 0.0, 0.1122], ["Ga", 0.6667, 0.3333, 0.1122], ["Ga", 0.8333, 0.6667, 0.1122], ["Ga", 0.8333, 0.1667, 0.1122], ["N", 0.1667, 0.6667, 0.126], ["N", 0.3333, 1.0, 0.126], ["N", 0.1667, 0.1667, 0.126], ["N", 0.3333, 0.5, 0.126], ["N", 0.5, 0.8333, 0.126], ["N", 0.5, 0.3333, 0.126], ["N", 0.6667, 0.6667, 0.126], ["N", 0.8333, 1.0, 0.126], ["N", 0.6667, 0.1667, 0.126], ["N", 0.8333, 0.5, 0.126], ["N", 0.0, 0.8333, 0.126], ["N", 1.0, 0.3333, 0.126], ["Ga", 0.1667, 0.6667, 0.1683], ["Ga", 0.3333, 1.0, 0.1683], ["Ga", 0.1667, 0.1667, 0.1683], ["Ga", 0.3333, 0.5, 0.1683], ["Ga", 0.5, 0.8333, 0.1683], ["Ga", 0.5, 0.3333, 0.1683], ["Ga", 0.6667, 0.6667, 0.1683], ["Ga", 0.8333, 1.0, 0.1683], ["Ga", 0.6667, 0.1667, 0.1683], ["Ga", 0.8333, 0.5, 0.1683], ["Ga", 0.0, 0.8333, 0.1683], ["Ga", 1.0, 0.3333, 0.1683], ["N", 0.0, 0.5, 0.1821], ["N", 0.1667, 0.8333, 0.1821], ["N", 0.0, 0.0, 0.1821], ["N", 0.1667, 0.3333, 0.1821], ["N", 0.3333, 0.6667, 0.1821], ["N", 0.3333, 0.1667, 0.1821], ["N", 0.5, 0.5, 0.1821], ["N", 0.6667, 0.8333, 0.1821], ["N", 0.5, 0.0, 0.1821], ["N", 0.6667, 0.3333, 0.1821], ["N", 0.8333, 0.6667, 0.1821], ["N", 0.8333, 0.1667, 0.1821], ["Ga", 0.0, 0.5, 0.2244], ["Ga", 0.1667, 0.8333, 0.2244], ["Ga", 0.0, 0.0, 0.2244], ["Ga", 0.1667, 0.3333, 0.2244], ["Ga", 0.3333, 0.6667, 0.2244], ["Ga", 0.3333, 0.1667, 0.2244], ["Ga", 0.5, 0.5, 0.2244], ["Ga", 0.6667, 0.8333, 0.2244], ["Ga", 0.5, 0.0, 0.2244], ["Ga", 0.6667, 0.3333, 0.2244], ["Ga", 0.8333, 0.6667, 0.2244], ["Ga", 0.8333, 0.1667, 0.2244], ["N", 0.1667, 0.6667, 0.2382], ["N", 0.3333, 1.0, 0.2382], ["N", 0.1667, 0.1667, 0.2382], ["N", 0.3333, 0.5, 0.2382], ["N", 0.5, 0.8333, 0.2382], ["N", 0.5, 0.3333, 0.2382], ["N", 0.6667, 0.6667, 0.2382], ["N", 0.8333, 1.0, 0.2382], ["N", 0.6667, 0.1667, 0.2382], ["N", 0.8333, 0.5, 0.2382], ["N", 0.0, 0.8333, 0.2382], ["N", 1.0, 0.3333, 0.2382], ["H", 0.3333, 1.0, 0.2603], ["H", 0.1667, 0.1667, 0.2603], ["H", 0.3333, 0.5, 0.2603], ["H", 0.5, 0.8333, 0.2603], ["H", 0.6667, 0.6667, 0.2603], ["H", 0.6667, 0.1667, 0.2603], ["H", 0.8333, 0.5, 0.2603], ["H", 0.0, 0.8333, 0.2603], ["H", 1.0, 0.3333, 0.2603], ["O", 0.3251, 0.8316, 0.6926], ["O", 0.8203, 0.1263, 0.9592], ["Ta", 0.6316, 0.2272, 0.7267], ["O", 0.471, 0.3132, 0.8095], ["Ta", 0.1635, 0.842, 0.6864], ["O", 0.8881, 0.4254, 0.8565], ["Ta", 0.7122, 0.7911, 0.8274], ["O", 0.4467, 0.007, 0.8056], ["O", 0.6774, 0.3505, 0.7568], ["Lu", 0.258, 0.7711, 0.8713], ["Ta", 0.8999, 0.5726, 0.8752], ["Ta", 0.5637, 0.9807, 0.7829], ["O", 0.298, 0.662, 0.9591], ["O", 0.8028, 0.2299, 0.7163], ["O", 0.2986, 0.853, 0.9155], ["O", 0.6515, 0.8822, 0.8027], ["O", 0.7957, 0.1539, 0.845], ["Ta", 0.2722, 0.2731, 0.7974], ["O", 0.8201, 0.6509, 0.6457], ["O", 0.7611, 0.9129, 0.8613], ["O", 0.5408, 0.465, 0.9095], ["O", 0.4277, 0.7828, 0.7683], ["O", 0.2767, 0.95, 0.8476], ["O", 0.1754, 0.8434, 0.9616], ["Ta", 0.5213, 0.2849, 0.6725], ["O", 0.9939, 0.6641, 0.6933], ["O", 0.6173, 0.9267, 0.6944], ["O", 0.4788, 0.8577, 0.8733], ["O", 0.0088, 0.998, 0.6437], ["O", 0.1183, 0.5994, 0.7541], ["O", 0.8086, 0.5082, 0.9123], ["O", 0.72, 0.416, 0.6967], ["O", 0.0776, 0.0306, 0.8554], ["O", 0.7433, 0.57, 0.8611], ["Lu", 0.6858, 0.1757, 0.9331], ["O", 0.564, 0.6695, 0.8569], ["O", 0.7036, 0.0011, 0.9085], ["Lu", 0.5162, 0.4502, 0.858], ["O", 0.6059, 0.2261, 0.843], ["O", 0.4614, 0.2397, 0.7162], ["O", 0.99, 0.3891, 0.8102], ["O", 0.3204, 0.4028, 0.8333], ["O", 0.8494, 0.2651, 0.902], ["O", 0.0371, 0.7432, 0.8548], ["Ta", 0.2919, 0.6025, 0.759], ["O", 0.3309, 0.6631, 0.6462], ["O", 0.1538, 0.8216, 0.6466], ["Ta", 0.4673, 0.828, 0.6645], ["O", 0.2634, 0.4849, 0.7887], ["O", 0.6664, 0.8425, 0.9638], ["O", 0.9255, 0.0932, 0.6907], ["O", 0.6651, 0.3703, 0.6435], ["O", 0.6703, 0.3454, 0.96], ["O", 0.8442, 0.6418, 0.761], ["O", 0.3364, 0.1548, 0.961], ["O", 0.802, 0.6519, 0.962], ["O", 0.5397, 0.4858, 0.7517], ["Ta", 0.816, 0.9504, 0.9398], ["O", 0.3432, 0.5331, 0.728], ["O", 0.0079, 0.5459, 0.961], ["Ta", 0.1434, 0.404, 0.8337], ["O", 0.0611, 0.2715, 0.8651], ["O", 0.2161, 0.2655, 0.7032], ["Ta", 0.0958, 0.1331, 0.673], ["O", 0.482, 0.4288, 0.6842], ["Ta", 0.7994, 0.3018, 0.8207], ["Ta", 0.1654, 0.1532, 0.8874], ["O", 0.0952, 0.2273, 0.8073], ["Ta", 0.6835, 0.5014, 0.9397], ["Ta", 0.4212, 0.1404, 0.8329], ["O", 0.234, 0.3859, 0.9578], ["O", 0.3765, 0.1899, 0.6459], ["Ta", 0.3793, 0.4728, 0.9303], ["O", 0.5875, 0.1544, 0.6848], ["O", 0.6391, 0.6121, 0.8073], ["Ta", 0.0917, 0.9054, 0.8298], ["O", 0.2877, 0.2738, 0.7576], ["O", 0.2765, 0.3451, 0.9007], ["O", 0.9814, 0.0856, 0.9058], ["O", 0.7604, 0.4409, 0.807], ["O", 0.615, 0.8176, 0.6447], ["O", 0.7213, 0.1577, 0.7914], ["O", 0.7421, 0.7945, 0.914], ["Ta", 0.041, 0.7177, 0.7595], ["O", 0.5023, 0.15, 0.9117], ["O", 0.4392, 0.6462, 0.912], ["Ta", 0.6731, 0.5025, 0.7788], ["Ta", 0.8526, 0.5324, 0.6684], ["O", 0.4957, 0.0222, 0.9599], ["Ta", 0.761, 0.104, 0.6848], ["Ta", 0.3848, 0.3765, 0.7218], ["O", 0.2354, 0.0845, 0.8079], ["Ta", 0.3554, 0.0346, 0.9344], ["O", 0.1047, 0.8052, 0.7942], ["O", 0.5518, 0.0522, 0.7462], ["O", 0.9555, 0.4771, 0.646], ["O", 0.2095, 0.0483, 0.9103], ["O", 0.1696, 0.0143, 0.6873], ["O", 0.4727, 0.9662, 0.6423], ["Ta", 0.1607, 0.6865, 0.9405], ["O", 0.0812, 0.6268, 0.9019], ["O", 0.3576, 0.2152, 0.8633], ["O", 0.1274, 0.8494, 0.7326], ["O", 0.9672, 0.9726, 0.9615], ["Ta", 0.8638, 0.1381, 0.8802], ["O", 0.7958, 0.1567, 0.6463], ["O", 0.5155, 0.5013, 0.9612], ["Ta", 0.5929, 0.799, 0.8885], ["O", 0.899, 0.8452, 0.8181], ["O", 0.1523, 0.2823, 0.6467], ["O", 0.2102, 0.5804, 0.8485]]}, "structure_after_r2scan": {"lattice_angstrom": [[9.567, 5.524, 0.0], [-9.567, 5.524, 0.0], [0.0, 0.0, 46.294]], "sites_fractional": [["Ga", 0.998, 0.4974, 0.6067], ["Ga", 0.1645, 0.8319, 0.6071], ["Ga", 0.9998, 0.998, 0.6055], ["Ga", 0.1634, 0.3247, 0.6083], ["Ga", 0.3315, 0.6656, 0.6066], ["Ga", 0.3349, 0.1661, 0.6068], ["Ga", 0.499, 0.4998, 0.5998], ["Ga", 0.6619, 0.8328, 0.6067], ["Ga", 0.4973, 0.9973, 0.6034], ["Ga", 0.6691, 0.3373, 0.6044], ["Ga", 0.8337, 0.6668, 0.6059], ["Ga", 0.83, 0.1648, 0.6072], ["N", 0.1645, 0.6643, 0.593], ["N", 0.33, 0.999, 0.5922], ["N", 0.1696, 0.1651, 0.592], ["N", 0.3288, 0.4956, 0.5932], ["N", 0.4963, 0.8298, 0.5905], ["N", 0.4996, 0.3333, 0.5913], ["N", 0.6665, 0.6673, 0.5924], ["N", 0.8309, 0.9987, 0.5928], ["N", 0.6652, 0.1678, 0.5922], ["N", 0.8351, 0.5017, 0.5912], ["N", 0.9989, 0.8311, 0.592], ["N", 0.9998, 0.3308, 0.5935], ["Ga", 0.1661, 0.6666, 0.5507], ["Ga", 0.332, 0.9996, 0.5502], ["Ga", 0.1673, 0.1667, 0.5503], ["Ga", 0.3306, 0.4993, 0.55], ["Ga", 0.4995, 0.8325, 0.5495], ["Ga", 0.4996, 0.3317, 0.5491], ["Ga", 0.6685, 0.6686, 0.5496], ["Ga", 0.8331, 0.0001, 0.5506], ["Ga", 0.667, 0.1667, 0.55], ["Ga", 0.8344, 0.5008, 0.5497], ["Ga", 0.0005, 0.8333, 0.5502], ["Ga", 1.0, 0.333, 0.5509], ["N", 0.0, 0.5, 0.5361], ["N", 0.1667, 0.8333, 0.5361], ["N", 0.0, 0.0, 0.5361], ["N", 0.1667, 0.3333, 0.5361], ["N", 0.3333, 0.6667, 0.5361], ["N", 0.3333, 0.1667, 0.5361], ["N", 0.5, 0.5, 0.5361], ["N", 0.6667, 0.8333, 0.5361], ["N", 0.5, 0.0, 0.5361], ["N", 0.6667, 0.3333, 0.5361], ["N", 0.8333, 0.6667, 0.5361], ["N", 0.8333, 0.1667, 0.5361], ["Ga", 0.0, 0.5, 0.4939], ["Ga", 0.1667, 0.8333, 0.4939], ["Ga", 0.0, 0.0, 0.4939], ["Ga", 0.1667, 0.3333, 0.4939], ["Ga", 0.3333, 0.6667, 0.4939], ["Ga", 0.3333, 0.1667, 0.4939], ["Ga", 0.5, 0.5, 0.4939], ["Ga", 0.6667, 0.8333, 0.4939], ["Ga", 0.5, 0.0, 0.4939], ["Ga", 0.6667, 0.3333, 0.4939], ["Ga", 0.8333, 0.6667, 0.4939], ["Ga", 0.8333, 0.1667, 0.4939], ["N", 0.1667, 0.6667, 0.48], ["N", 0.3333, 1.0, 0.48], ["N", 0.1667, 0.1667, 0.48], ["N", 0.3333, 0.5, 0.48], ["N", 0.5, 0.8333, 0.48], ["N", 0.5, 0.3333, 0.48], ["N", 0.6667, 0.6667, 0.48], ["N", 0.8333, 1.0, 0.48], ["N", 0.6667, 0.1667, 0.48], ["N", 0.8333, 0.5, 0.48], ["N", 0.0, 0.8333, 0.48], ["N", 1.0, 0.3333, 0.48], ["Ga", 0.1667, 0.6667, 0.4378], ["Ga", 0.3333, 1.0, 0.4378], ["Ga", 0.1667, 0.1667, 0.4378], ["Ga", 0.3333, 0.5, 0.4378], ["Ga", 0.5, 0.8333, 0.4378], ["Ga", 0.5, 0.3333, 0.4378], ["Ga", 0.6667, 0.6667, 0.4378], ["Ga", 0.8333, 1.0, 0.4378], ["Ga", 0.6667, 0.1667, 0.4378], ["Ga", 0.8333, 0.5, 0.4378], ["Ga", 0.0, 0.8333, 0.4378], ["Ga", 1.0, 0.3333, 0.4378], ["N", 0.0, 0.5, 0.4239], ["N", 0.1667, 0.8333, 0.4239], ["N", 0.0, 0.0, 0.4239], ["N", 0.1667, 0.3333, 0.4239], ["N", 0.3333, 0.6667, 0.4239], ["N", 0.3333, 0.1667, 0.4239], ["N", 0.5, 0.5, 0.4239], ["N", 0.6667, 0.8333, 0.4239], ["N", 0.5, 0.0, 0.4239], ["N", 0.6667, 0.3333, 0.4239], ["N", 0.8333, 0.6667, 0.4239], ["N", 0.8333, 0.1667, 0.4239], ["Ga", 0.0, 0.5, 0.3817], ["Ga", 0.1667, 0.8333, 0.3817], ["Ga", 0.0, 0.0, 0.3817], ["Ga", 0.1667, 0.3333, 0.3817], ["Ga", 0.3333, 0.6667, 0.3817], ["Ga", 0.3333, 0.1667, 0.3817], ["Ga", 0.5, 0.5, 0.3817], ["Ga", 0.6667, 0.8333, 0.3817], ["Ga", 0.5, 0.0, 0.3817], ["Ga", 0.6667, 0.3333, 0.3817], ["Ga", 0.8333, 0.6667, 0.3817], ["Ga", 0.8333, 0.1667, 0.3817], ["N", 0.1667, 0.6667, 0.3678], ["N", 0.3333, 1.0, 0.3678], ["N", 0.1667, 0.1667, 0.3678], ["N", 0.3333, 0.5, 0.3678], ["N", 0.5, 0.8333, 0.3678], ["N", 0.5, 0.3333, 0.3678], ["N", 0.6667, 0.6667, 0.3678], ["N", 0.8333, 1.0, 0.3678], ["N", 0.6667, 0.1667, 0.3678], ["N", 0.8333, 0.5, 0.3678], ["N", 0.0, 0.8333, 0.3678], ["N", 1.0, 0.3333, 0.3678], ["H", 0.3333, 1.0, 0.3458], ["H", 0.1667, 0.1667, 0.3458], ["H", 0.3333, 0.5, 0.3458], ["H", 0.5, 0.8333, 0.3458], ["H", 0.6667, 0.6667, 0.3458], ["H", 0.6667, 0.1667, 0.3458], ["H", 0.8333, 0.5, 0.3458], ["H", 0.0, 0.8333, 0.3458], ["H", 1.0, 0.3333, 0.3458], ["Ga", 0.0006, 0.5034, 0.9998], ["Ga", 0.1683, 0.8359, 0.0019], ["Ga", 0.0001, 0.9992, 0.0003], ["Ga", 0.1758, 0.3398, 0.9968], ["Ga", 0.332, 0.6674, 0.9991], ["Ga", 0.3338, 0.1665, 0.0001], ["Ga", 0.5027, 0.5026, 0.0019], ["Ga", 0.6665, 0.8345, 0.0026], ["Ga", 0.5, 0.0013, 0.9995], ["Ga", 0.6676, 0.334, 0.001], ["Ga", 0.8337, 0.6686, 0.0013], ["Ga", 0.8363, 0.1619, 0.9986], ["N", 0.1679, 0.6679, 0.0145], ["N", 0.3351, 0.0015, 0.0148], ["N", 0.1672, 0.1698, 0.0126], ["N", 0.3365, 0.5044, 0.0138], ["N", 0.4971, 0.8339, 0.0136], ["N", 0.501, 0.3339, 0.0141], ["N", 0.6677, 0.668, 0.0152], ["N", 0.8356, 0.0006, 0.0153], ["N", 0.6707, 0.1679, 0.013], ["N", 0.8337, 0.5005, 0.0143], ["N", 0.0009, 0.8336, 0.0143], ["N", 0.0041, 0.3347, 0.0111], ["Ga", 0.1671, 0.6668, 0.0562], ["Ga", 0.334, 0.0004, 0.0563], ["Ga", 0.1666, 0.1676, 0.0552], ["Ga", 0.3332, 0.5007, 0.0559], ["Ga", 0.4987, 0.8332, 0.0558], ["Ga", 0.5, 0.3331, 0.0562], ["Ga", 0.6669, 0.6668, 0.0568], ["Ga", 0.834, 0.0007, 0.0565], ["Ga", 0.6675, 0.1665, 0.0555], ["Ga", 0.8336, 0.5001, 0.0562], ["Ga", 0.0001, 0.8335, 0.0563], ["Ga", 0.0009, 0.3333, 0.0547], ["N", 0.0, 0.5, 0.0699], ["N", 0.1667, 0.8333, 0.0699], ["N", 0.0, 0.0, 0.0699], ["N", 0.1667, 0.3333, 0.0699], ["N", 0.3333, 0.6667, 0.0699], ["N", 0.3333, 0.1667, 0.0699], ["N", 0.5, 0.5, 0.0699], ["N", 0.6667, 0.8333, 0.0699], ["N", 0.5, 0.0, 0.0699], ["N", 0.6667, 0.3333, 0.0699], ["N", 0.8333, 0.6667, 0.0699], ["N", 0.8333, 0.1667, 0.0699], ["Ga", 0.0, 0.5, 0.1122], ["Ga", 0.1667, 0.8333, 0.1122], ["Ga", 0.0, 0.0, 0.1122], ["Ga", 0.1667, 0.3333, 0.1122], ["Ga", 0.3333, 0.6667, 0.1122], ["Ga", 0.3333, 0.1667, 0.1122], ["Ga", 0.5, 0.5, 0.1122], ["Ga", 0.6667, 0.8333, 0.1122], ["Ga", 0.5, 0.0, 0.1122], ["Ga", 0.6667, 0.3333, 0.1122], ["Ga", 0.8333, 0.6667, 0.1122], ["Ga", 0.8333, 0.1667, 0.1122], ["N", 0.1667, 0.6667, 0.126], ["N", 0.3333, 1.0, 0.126], ["N", 0.1667, 0.1667, 0.126], ["N", 0.3333, 0.5, 0.126], ["N", 0.5, 0.8333, 0.126], ["N", 0.5, 0.3333, 0.126], ["N", 0.6667, 0.6667, 0.126], ["N", 0.8333, 1.0, 0.126], ["N", 0.6667, 0.1667, 0.126], ["N", 0.8333, 0.5, 0.126], ["N", 0.0, 0.8333, 0.126], ["N", 1.0, 0.3333, 0.126], ["Ga", 0.1667, 0.6667, 0.1683], ["Ga", 0.3333, 1.0, 0.1683], ["Ga", 0.1667, 0.1667, 0.1683], ["Ga", 0.3333, 0.5, 0.1683], ["Ga", 0.5, 0.8333, 0.1683], ["Ga", 0.5, 0.3333, 0.1683], ["Ga", 0.6667, 0.6667, 0.1683], ["Ga", 0.8333, 1.0, 0.1683], ["Ga", 0.6667, 0.1667, 0.1683], ["Ga", 0.8333, 0.5, 0.1683], ["Ga", 0.0, 0.8333, 0.1683], ["Ga", 1.0, 0.3333, 0.1683], ["N", 0.0, 0.5, 0.1821], ["N", 0.1667, 0.8333, 0.1821], ["N", 0.0, 0.0, 0.1821], ["N", 0.1667, 0.3333, 0.1821], ["N", 0.3333, 0.6667, 0.1821], ["N", 0.3333, 0.1667, 0.1821], ["N", 0.5, 0.5, 0.1821], ["N", 0.6667, 0.8333, 0.1821], ["N", 0.5, 0.0, 0.1821], ["N", 0.6667, 0.3333, 0.1821], ["N", 0.8333, 0.6667, 0.1821], ["N", 0.8333, 0.1667, 0.1821], ["Ga", 0.0, 0.5, 0.2244], ["Ga", 0.1667, 0.8333, 0.2244], ["Ga", 0.0, 0.0, 0.2244], ["Ga", 0.1667, 0.3333, 0.2244], ["Ga", 0.3333, 0.6667, 0.2244], ["Ga", 0.3333, 0.1667, 0.2244], ["Ga", 0.5, 0.5, 0.2244], ["Ga", 0.6667, 0.8333, 0.2244], ["Ga", 0.5, 0.0, 0.2244], ["Ga", 0.6667, 0.3333, 0.2244], ["Ga", 0.8333, 0.6667, 0.2244], ["Ga", 0.8333, 0.1667, 0.2244], ["N", 0.1667, 0.6667, 0.2382], ["N", 0.3333, 1.0, 0.2382], ["N", 0.1667, 0.1667, 0.2382], ["N", 0.3333, 0.5, 0.2382], ["N", 0.5, 0.8333, 0.2382], ["N", 0.5, 0.3333, 0.2382], ["N", 0.6667, 0.6667, 0.2382], ["N", 0.8333, 1.0, 0.2382], ["N", 0.6667, 0.1667, 0.2382], ["N", 0.8333, 0.5, 0.2382], ["N", 0.0, 0.8333, 0.2382], ["N", 1.0, 0.3333, 0.2382], ["H", 0.3333, 1.0, 0.2603], ["H", 0.1667, 0.1667, 0.2603], ["H", 0.3333, 0.5, 0.2603], ["H", 0.5, 0.8333, 0.2603], ["H", 0.6667, 0.6667, 0.2603], ["H", 0.6667, 0.1667, 0.2603], ["H", 0.8333, 0.5, 0.2603], ["H", 0.0, 0.8333, 0.2603], ["H", 1.0, 0.3333, 0.2603], ["O", 0.3346, 0.8364, 0.6923], ["O", 0.8225, 0.1257, 0.9592], ["Ta", 0.6428, 0.2361, 0.7269], ["O", 0.4778, 0.3275, 0.8123], ["Ta", 0.1742, 0.85, 0.6865], ["O", 0.8962, 0.4347, 0.856], ["Ta", 0.7248, 0.8037, 0.8265], ["O", 0.457, 0.0181, 0.8056], ["O", 0.6898, 0.3633, 0.756], ["Lu", 0.2622, 0.775, 0.8714], ["Ta", 0.9054, 0.5803, 0.8748], ["Ta", 0.5745, 0.9933, 0.783], ["O", 0.3041, 0.6567, 0.9586], ["O", 0.8118, 0.2355, 0.7166], ["O", 0.3061, 0.8518, 0.9159], ["O", 0.6679, 0.9016, 0.8033], ["O", 0.8147, 0.1675, 0.8432], ["Ta", 0.2898, 0.2957, 0.7977], ["O", 0.8272, 0.6585, 0.6456], ["O", 0.7677, 0.9229, 0.8615], ["O", 0.5409, 0.4683, 0.9099], ["O", 0.4479, 0.7944, 0.768], ["O", 0.287, 0.9584, 0.8481], ["O", 0.1809, 0.8415, 0.9616], ["Ta", 0.5316, 0.2915, 0.6724], ["O", 0.0027, 0.6748, 0.6935], ["O", 0.6279, 0.9322, 0.6941], ["O", 0.4831, 0.8604, 0.8721], ["O", 0.0175, 0.0057, 0.644], ["O", 0.1411, 0.6123, 0.7552], ["O", 0.8091, 0.5108, 0.9115], ["O", 0.7309, 0.423, 0.6962], ["O", 0.0874, 0.0387, 0.8564], ["O", 0.749, 0.5765, 0.8602], ["Lu", 0.6886, 0.1745, 0.9328], ["O", 0.5769, 0.6785, 0.8556], ["O", 0.704, 0.9984, 0.9085], ["Lu", 0.5211, 0.4558, 0.8591], ["O", 0.6184, 0.2359, 0.8417], ["O", 0.4728, 0.2479, 0.7158], ["O", 0.0023, 0.3992, 0.8102], ["O", 0.3248, 0.414, 0.8355], ["O", 0.8432, 0.2603, 0.9003], ["O", 0.0449, 0.752, 0.8547], ["Ta", 0.3149, 0.6142, 0.7584], ["O", 0.3384, 0.6674, 0.6461], ["O", 0.1616, 0.8275, 0.6465], ["Ta", 0.4752, 0.8312, 0.6646], ["O", 0.2958, 0.4934, 0.7868], ["O", 0.669, 0.8403, 0.9636], ["O", 0.9349, 0.1006, 0.6912], ["O", 0.6745, 0.3784, 0.6432], ["O", 0.6729, 0.3448, 0.9597], ["O", 0.8699, 0.6601, 0.7587], ["O", 0.3401, 0.1525, 0.9615], ["O", 0.8049, 0.6504, 0.962], ["O", 0.5603, 0.5012, 0.7496], ["Ta", 0.8185, 0.9489, 0.9395], ["O", 0.3608, 0.5458, 0.7262], ["O", 0.0136, 0.545, 0.9611], ["Ta", 0.1436, 0.4032, 0.8362], ["O", 0.0658, 0.2724, 0.8672], ["O", 0.2287, 0.2733, 0.7031], ["Ta", 0.1048, 0.1413, 0.6734], ["O", 0.4946, 0.4367, 0.6838], ["Ta", 0.8098, 0.3135, 0.8198], ["Ta", 0.1691, 0.1538, 0.8891], ["O", 0.11, 0.241, 0.8077], ["Ta", 0.6857, 0.5015, 0.9395], ["Ta", 0.4293, 0.1505, 0.8339], ["O", 0.2368, 0.384, 0.9587], ["O", 0.3856, 0.196, 0.6458], ["Ta", 0.3814, 0.4786, 0.9311], ["O", 0.5994, 0.1619, 0.6847], ["O", 0.6588, 0.6338, 0.8038], ["Ta", 0.1051, 0.9177, 0.8298], ["O", 0.3083, 0.2843, 0.7578], ["O", 0.2772, 0.3451, 0.9027], ["O", 0.9826, 0.086, 0.9064], ["O", 0.776, 0.4576, 0.8053], ["O", 0.6223, 0.8197, 0.6447], ["O", 0.7326, 0.1729, 0.7899], ["O", 0.7455, 0.7941, 0.9135], ["Ta", 0.0666, 0.7335, 0.7594], ["O", 0.5044, 0.1496, 0.9119], ["O", 0.4416, 0.6489, 0.9107], ["Ta", 0.6996, 0.5266, 0.7764], ["Ta", 0.8624, 0.5422, 0.6683], ["O", 0.4994, 0.0199, 0.96], ["Ta", 0.7691, 0.1105, 0.6848], ["Ta", 0.399, 0.3866, 0.7217], ["O", 0.2481, 0.0996, 0.8092], ["Ta", 0.3588, 0.0328, 0.9347], ["O", 0.1227, 0.8213, 0.7943], ["O", 0.5562, 0.0611, 0.7461], ["O", 0.9656, 0.487, 0.6462], ["O", 0.2101, 0.0436, 0.9111], ["O", 0.18, 0.0223, 0.687], ["O", 0.4819, 0.9702, 0.6425], ["Ta", 0.166, 0.6851, 0.9405], ["O", 0.0839, 0.6311, 0.9021], ["O", 0.3671, 0.2218, 0.8651], ["O", 0.1536, 0.8638, 0.7322], ["O", 0.9693, 0.9715, 0.9614], ["Ta", 0.865, 0.1352, 0.8792], ["O", 0.8057, 0.1621, 0.6462], ["O", 0.5188, 0.5031, 0.9615], ["Ta", 0.5958, 0.8017, 0.888], ["O", 0.9133, 0.861, 0.8185], ["O", 0.1599, 0.2901, 0.6469], ["O", 0.212, 0.5824, 0.8497]]}, "definitions": "The barrier for holes is the channel's valence edge less the insulator's, and that for electrons is the insulator's conduction edge less the channel's. By our own rule, the glass's valence edge passes over one filled level for every 20 anions, which in oxides usually puts it 0.2 to 0.7 eV under the highest, and with nitrogen can put it further. Its conduction edge passes over up to as many empty levels that are spread over fewer than ten atoms.", "run_times": ["r²SCAN and HSE06 on the channel's crystal (4 atoms): 11 s on 16 vCPUs (Intel Xeon).", "melt, quench and vibrations of the glass with PET-MAD, 6 runs (102 atoms): 1,848 to 4,160 s each on 4 vCPUs (AMD EPYC).", "r²SCAN relaxation of the glass in the DFT code, 6 runs (102 atoms): 271 to 751 s each on 16 vCPUs (Intel Xeon).", "levels of the glass in the DFT code, once with HSE06 and twice with dielectric-dependent PBE0, 6 runs (102 atoms): 366 to 1,119 s each on 16 vCPUs (Intel Xeon).", "melt and quench of the insulator on the channel with PET-MAD, 10 runs (279 atoms): 1,160 to 2,276 s each on 16 vCPUs (AMD EPYC).", "r²SCAN relaxation of the stack in the DFT code, 10 runs (369 atoms): 397 to 1,451 s each on 16 vCPUs (Intel Xeon)."]}